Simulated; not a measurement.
{"formula": "Cs2W3O9(TeO3)", "space_group": "P6_3", "property": "the elastic constants, and the bulk, shear and Young's moduli", "method": {"name": "small strains, starting from the crystal as relaxed in LAK", "program": "VASP 6.6.1", "run_in": "LAK", "as_run": ["VASP strained the relaxed crystal, in LAK."], "by_quantity": ["bulk modulus: LAK, Hill's mean"], "in_general": "The cell is strained slightly along each independent direction, its atoms are relaxed, and the elastic constants are read from the stresses, in the ground state's own method and magnetic order. The moduli are Hill's means for a dense polycrystal at 0 K. They say how a perfect crystal gives at first, and nothing of when it yields or breaks. Our DFT code, VASP or ABINIT gives the forces and stresses, and our own scripts fit the constants to them. Outside our DFT code they also relax the atoms, and they correct VASP's stress for its cutoff."}, "notes": ["VASP strained the relaxed crystal, in LAK."], "structure": {"cell": {"a": 7.374, "c": 12.619}, "sites": [["Cs", "2b", "1/3", "2/3", 0], ["Cs", "2b", "1/3", "2/3", 0.3622], ["W", "6c", 0.1438, 0.3386, 0.668], ["Te", "2a", 0, 0, 0.4327], ["O", "6c", 0.0892, 0.5479, 0.631], ["O", "6c", 0.1225, 0.2492, 0.1767], ["O", "6c", 0.1261, 0.8656, 0.5041], ["O", "6c", 0.1938, 0.3881, 0.8033]], "relaxed_in": "LAK", "starting_structure": "a measured one from the Crystallography Open Database"}, "values": {"bulk_modulus_in_GPa": 59, "shear_modulus_in_GPa": 28, "Young's_modulus_in_GPa": 73}, "notes_on_the_results": {"notes": ["Elastic constants in GPa (atoms relaxed under strains of about 1%, x along a and y in the plane of a and b): C₁₁ = 145, C₁₂ = 63.8, C₁₃ = 33.7, C₃₃ = 56.1, C₄₄ = 20.1.", "A polycrystal, by Hill's mean: bulk modulus 59.2 GPa, shear modulus 28.4 GPa, Young's modulus 73.4 GPa, Poisson's ratio 0.29."]}, "run_times": {"this_calculation": ["The learned potential PET-OMat, finite-difference Hessian to precondition DFT's relaxation, 5 runs (36 atoms): 9 to 20 s each on 4 vCPUs (Intel Xeon), summing to 68 s.", "VASP, LAK relaxation in a fixed cell for the elastic constants, 3 runs (36 atoms, 48 k-points): from 9.0 min (3 steps) to 17 min (6 steps) on 16 vCPUs, summing to 35 min.", "VASP, LAK relaxation in a fixed cell for the elastic constants, 2 runs (36 atoms, 48 k-points): 66 min (12 steps) and 91 min (14 steps) on 32 vCPUs.", "Together these used 93 vCPU-hours."]}}